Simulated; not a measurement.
{"formula": "CoSnF6", "space_group": "R-3", "property": "relaxed structure and formation energy", "method": {"name": "r²SCAN+U (U = 2.3 eV on Co)", "program": "dft", "known_error": "On oxides and halides with a U in our tests, it missed measured formation enthalpies by 0.03 eV per atom and volumes by 1% on average. Its competing phases and elements may have used any of our builds. Put on one zero, their energies agreed within 0.13 meV per atom in nine of ten, but about one magnetic run in fifty ended in another state."}, "notes": ["A learned potential took the relaxation's first steps, and DFT finished it. No distortion of lower symmetry was looked for, except any that an order of spins or orbitals brings, so the crystal may be unstable against one.", "The values with spin–orbit coupling rest on a further run, with no atom moved and the spins started along c. All the others leave it out.", "The hull is built from a list of measured and predicted phases of these elements, in the same method. Most of those were relaxed by a learned potential and then loosely by DFT, which in a few left the potential's cell as it was.", "The energies of the metals with a U, and of O₂, F₂ and Cl₂, each have a shift that is fitted to measured formation enthalpies.", "In our tests on fluorides of Cr and Co, the method favoured the metal's higher valence by about 0.2 eV per metal atom, which bears on the energy above the hull.", "The formation energy is relative to Co's fitted energy, grey Sn and F₂'s fitted energy.", "Our list of phases has no other structure of this formula, so none was compared.", "Its gap is called direct or indirect in the zone of the magnetic cell, which is twice as large as the crystal's primitive cell and folds its bands.", "In our tests on five chlorides and bromides, the gap in r²SCAN with a U was up to 1.5 eV too narrow. We have tested no fluoride, whose gap may be several eV too narrow.", "r²SCAN+U can choose the wrong magnetic order, or give one to a crystal that really has none."], "caution": "Some of these results are doubtful; see the notes after them.", "structure": {"cell": {"a": 5.183, "c": 13.849}, "sites": [["Co", "3a", 0, 0, 0], ["Sn", "3b", 0, 0, 0.5], ["F", "18f", 0.0066, 0.3738, 0.2489]], "relaxed_in": "r²SCAN+U (U = 2.3 eV on Co)", "before_relaxation": {"source": "a calculated one from the Materials Project", "space_group": "R-3", "cell": {"a": 5.208, "c": 13.68}, "sites": [["Co", "3a", 0, 0, 0], ["Sn", "3b", 0, 0, 0.5], ["F", "18f", 0.0048, 0.3741, 0.2496]]}}, "values": {"formation_energy_eV_per_atom": -2.609, "energy_above_hull_meV_per_atom": 0, "band_gap_eV": 3.33, "gap_is_direct": false, "least_direct_gap_eV": 3.36, "density_g_per_cm3": 4.51, "volume_Å3_per_atom": 13.42, "magnetic_order": "antiferromagnetic", "kind_of_order_is_decided_in_this_method": true, "net_moment_μB_per_formula_unit": 0.0, "formation_energy_with_spin_orbit_eV_per_atom": -2.605, "band_gap_with_spin_orbit_eV": 3.33, "dimensions_of_bonding": 3, "is_polar": false, "nearest_neighbours_Å": {"Sn–F": 1.97, "Co–F": 2.04}, "neighbours": {"Co": "6 F at 2.04 Å [CoF₆ octahedron]", "Sn": "6 F at 1.97 Å [SnF₆ octahedron]", "F": "1 Sn at 1.97 Å and 1 Co at 2.04 Å (Sn–F–Co 141°)"}, "shortest_distances_of_other_pairs_Å": {"Co–Sn": 3.78}, "lowest_mixture_of_other_formulas": [{"formula": "SnF4", "space_group": "I4/mmm", "share_of_atoms": 0.625, "formation_energy_eV_per_atom": -2.639, "structure_is_from": "the Materials Project"}, {"formula": "CoF2", "space_group": "P4_2/mnm", "share_of_atoms": 0.375, "formation_energy_eV_per_atom": -2.363, "structure_is_from": "the Materials Project"}], "energy_above_that_mixture_meV_per_atom": -73}, "measured": ["Measured: volume 13.65 Å³/atom (diffraction)."], "notes_on_the_results": {"notes": ["Through its 6 F, Co shares corners with 6 Sn. Through its 6 F, Sn shares corners with 6 Co.", "The relaxed crystal is itself among the listed phases, one from the Materials Project, and the Materials Project or the COD lists a sample in its space group.", "Occupations of the d shells' natural orbitals, out of 1 for each spin, with U = 2.3 eV on Co: Co, majority 1.00 × 3, 0.99 × 2 and minority 1.00 × 2, 0.08 × 2, 0.03.", "The electrons with a U may settle in several states, and this is the lowest that a search found in this cell."]}, "run_times": {"relaxation_and_ground_state": ["r²SCAN+U single point, 12 runs: from 6 s (8 atoms, 98 k-points, light settings) to 17 s (8 atoms, 392 k-points, spin-polarised) on 4 vCPUs (AMD EPYC), summing to 1.9 min.", "r²SCAN+U single point, 3 runs (16 atoms, spin-polarised): from 8 s (54 k-points, light settings) to 9 s (196 k-points) on 16 vCPUs (AMD EPYC), summing to 25 s.", "r²SCAN+U search for the lowest filling of the orbitals, 2 runs (spin-polarised, light settings): 8 s (16 atoms, 16 k-points) and 14 s (8 atoms, 3×3×3 k-mesh) on 4 vCPUs (AMD EPYC).", "r²SCAN+U relaxation (8 atoms, 98 k-points, spin-polarised, 7 steps): 18 s on 4 vCPUs (AMD EPYC).", "r²SCAN+U single point with band energies, 2 runs (16 atoms, 196 k-points, spin-polarised): 8 s (bands at 10 k-points) and 14 s (bands at 47 k-points) on 16 vCPUs (AMD EPYC).", "r²SCAN+U single point with band energies (16 atoms, 32 k-points, bands at 9 k-points, spin-polarised): 11 s on 4 vCPUs (AMD EPYC).", "r²SCAN+U+SOC single point with band energies (16 atoms, 32 k-points, bands at 9 k-points): 32 s on 16 vCPUs (AMD EPYC).", "Together these used 32 vCPU-minutes."]}}